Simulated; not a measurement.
{"formula": "CdBiSb", "space_group": "P-1", "property": "relaxed structure and formation energy", "method": {"name": "r²SCAN+rVV10", "program": "our DFT code"}, "notes": ["The values with spin–orbit coupling rest on a further run, with no atom moved. All the others leave it out. In our tests on six compounds, our DFT code and VASP differed by 0.01 eV per atom on average in the coupling's effect on the formation energy.", "The hull is built from a list of measured and predicted phases of these elements, in the same method. Most of those were relaxed by a learned potential and then loosely by DFT, which in a few left the potential's cell as it was.", "Without spin–orbit coupling, which lowers free atoms of Tl, Pb, Bi and Po, the cohesive energy is too high.", "The states at the Fermi level are averaged over about 0.1 eV.", "Our list of phases has no other structure of this formula, so none was compared."], "structure": {"cell": {"a": 4.649, "b": 6.075, "c": 6.693, "alpha": 84.67, "beta": 71.41, "gamma": 83.23}, "sites": [["Cd", "2i", 0.0987, 0.2524, 0.4218], ["Bi", "2i", 0.4938, 0.7162, 0.243], ["Sb", "2i", 0.2974, 0.7923, 0.8542]], "relaxed_in": "r²SCAN+rVV10", "before_relaxation": {"source": "a calculated one from the Alexandria database", "space_group": "P-1", "cell": {"a": 4.782, "b": 6.106, "c": 6.794, "alpha": 81.67, "beta": 70.92, "gamma": 79.85}, "sites": [["Cd", "2i", 0.1005, 0.2472, 0.4175], ["Bi", "2i", 0.4903, 0.7007, 0.2468], ["Sb", "2i", 0.2922, 0.8141, 0.856]]}}, "values": {"formation_energy_eV_per_atom": 0.063, "energy_above_hull_meV_per_atom": 118, "cohesive_energy_eV_per_atom": 2.16, "band_gap_eV": 0.0, "states_at_fermi_level_per_eV_per_atom": 0.28, "unenhanced_sommerfeld_coefficient_mJ_per_K2_per_mol_of_atoms": 0.66, "density_g_per_cm3": 8.29, "volume_Å3_per_atom": 29.6, "magnetic_order": "none", "formation_energy_with_spin_orbit_eV_per_atom": 0.081, "band_gap_with_spin_orbit_eV": 0.0, "states_at_fermi_level_with_spin_orbit_per_eV_per_atom": 0.34, "dimensions_of_bonding": 3, "is_polar": false, "nearest_neighbours_Å": {"Cd–Sb": 2.82, "Cd–Bi": 2.94}, "neighbours": {"Cd": "2 Sb at 2.82 and 3.04 Å, 4 Bi (1 at 2.94 and 3 at 3.40 to 3.65 Å) and 2 Cd at 3.21 and 3.29 Å", "Bi": "4 Cd (1 at 2.94 and 3 at 3.40 to 3.65 Å) and 3 Sb (1 at 3.00 and 2 at 3.19 Å)", "Sb": "2 Cd at 2.82 and 3.04 Å and 3 Bi (1 at 3.00 and 2 at 3.19 Å)"}, "shortest_distances_of_other_pairs_Å": {"Sb–Sb": 3.69}, "lowest_mixture_of_other_formulas": [{"formula": "CdSb", "space_group": "Pbca", "share_of_atoms": 0.667, "formation_energy_eV_per_atom": -0.082, "structure_is_from": "the Materials Project"}, {"formula": "Bi", "share_of_atoms": 0.333}], "energy_above_that_mixture_meV_per_atom": 118}, "notes_on_the_results": {"notes": ["DFT reaches this structure both by itself and after a learned potential has taken the relaxation's first steps. No distortion of lower symmetry was looked for, except any that an order of spins or orbitals brings, so the crystal may be unstable against one.", "The formation energy is relative to hcp Cd, rhombohedral Bi and rhombohedral Sb.", "No lower state came from starting with parallel spins.", "Its electrons could fill whole bands, but these overlap the next by at least 1.60 eV."], "on_the_method": {"known_error": "On compounds with a large volume per atom in our tests, it missed measured formation enthalpies by 0.06 eV per atom and volumes by 1.7% on average. Its competing phases and elements may have used any of our builds. Put on one zero, their energies agreed within 0.13 meV per atom in nine of ten, but about one magnetic run in fifty ended in another state."}}, "run_times": {"relaxation_and_ground_state": ["The learned potential PET-MAD, first guess at the structure, which DFT may not use (6 atoms): 11 s on 4 vCPUs (Intel Xeon).", "Our DFT code, r²SCAN+rVV10 single point, 2 runs (6 atoms, spin-polarised): 9 s (48 k-points) and 12 s (60 k-points) on 4 vCPUs (AMD EPYC).", "Our DFT code, r²SCAN+rVV10 single point, 4 runs (6 atoms): from 6 s (210 k-points, light settings) to 26 s (540 k-points) on 16 vCPUs, summing to 65 s.", "Our DFT code, r²SCAN+rVV10 relaxation, 4 runs (6 atoms): from 13 s (96 k-points, 8 steps) to 57 s (540 k-points, 9 steps) on 16 vCPUs, summing to 2.2 min.", "Our DFT code, r²SCAN+rVV10 single point with band energies (6 atoms, 270 k-points, bands at 664 k-points): 16 s on 16 vCPUs (AMD EPYC).", "Our DFT code, r²SCAN+rVV10 single point with density of states (6 atoms, 112 k-points, 896-point k-mesh for the density of states): 10 s on 16 vCPUs (AMD EPYC).", "Our DFT code, r²SCAN+rVV10+SOC single point with density of states (6 atoms, 112 k-points, 896-point k-mesh for the density of states): 34 s on 16 vCPUs (AMD EPYC).", "Together these used 71 vCPU-minutes."]}}